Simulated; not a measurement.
{"formula": "CoBO3", "space_group": "R-3c", "property": "point defect", "of": {"defect": "interstitial O"}, "method": {"name": "HSE06 supercell at one k-point, with the atoms held where r²SCAN left them after a search in PBEsol, and corrected for its size", "program": "VASP 6.6.1, with our DFT code for the band gap and the permittivities, and pydefect 0.10.1 for the correction"}, "notes": ["Charges from 0 to −2 were calculated, in a supercell of 110 atoms whose images lie 9.5 Å apart. There, at one mean-value k-point, away from Γ, VASP relaxed nine defect structures with PBEsol, and then, with r²SCAN, the best at each charge that the defect held. A relaxation stops, often at its first step in the second functional, once it is predicted to gain under 4 meV more in the first or 8 meV in the second, and that gain is counted. One that runs out of steps may have up to 50 meV left. The size correction (after Kumagai and Oba) uses a static permittivity of 8.8.", "Only its likeliest places were calculated, so a lower one may have been missed. Only the nearest neighbours are listed, so longer bonds may be left out. The host's Co may turn high-spin beside a defect, which wasn't sought, so lower states may have been missed.", "HSE06 may make the gap of a non-magnetic compound of Co far too wide, as it does pyrite's by over 1 eV, so levels may lie nearer one edge or both than is given.", "The remaining notes are on the crystal's structure and ground state.", "The gap in r²SCAN is typically 20 to 30% too narrow, by our tests."], "caution": "Some of these results are doubtful; see the notes after them.", "values": {"host_band_gap_eV": 3.27, "stable_charges": [0], "further_charges_may_be_stable": true, "transition_levels": []}, "structure": {"cell": {"a": 4.448, "c": 13.652}, "sites": [["Co", "6b", 0, 0, 0], ["B", "6a", 0, 0, 0.25], ["O", "18e", 0.3086, 0, 0.25]], "relaxed_in": "r²SCAN", "starting_structure": "a calculated one from the Open Quantum Materials Database"}, "ground_state": {"method": "r²SCAN", "program": "our DFT code", "energy_above_hull_meV_per_atom": 42, "magnetic_order": "none"}, "notes_on_the_results": {"notes": ["VASP then ran HSE06 on two of the defect's structures and on the perfect cell, with the atoms held. Those are the states that were stable in r²SCAN or might become so, and the hybrid hasn't tested any other charge. The valence-band top is the perfect cell's highest level, moved by r²SCAN's step from its k-point to the true top, and the gap of 3.3 eV is HSE06's by our DFT code.", "The defect is neutral at every Fermi level, with no level found in the gap. No positive state was found to be stable in the gap. No negative state was found to be stable in the gap (though the crossing (0/−2) lies only 0.26 eV inside the conduction band).", "Counting from the valence-band top, the study from r²SCAN's energies, in the same gap, has no level in the gap.", "At a charge of 0, it has 1 O at 1.44 Å and 1 B at 1.52 Å, and one O atom has moved 0.7 Å away from it.", "At a charge of 0, HSE06 leaves a force of 1.4 eV/Å, net of any in the perfect cell, on an atom, so that state might gain up to some tenths of an eV by relaxing.", "No run was made at a positive charge, since the search stops where PBEsol shows no level of the defect's own for more holes, so such a state isn't ruled out. Not every starting structure settled in the search for a distortion that traps a hole at a charge of −2, so a lower state at a charge of −1 may have been missed."], "on_the_method": {"known_error": "This sort of defect wasn't checked systematically, but donors' levels deeper than 0.1 eV were 0.3 eV from measured ones on average, and anion vacancies' 0.5 eV."}}, "run_times": {"this_property": ["Our DFT code, r²SCAN single point (10 atoms, 100 k-points): 5 s on 4 vCPUs (Intel Xeon).", "Our DFT code, HSE06 single point with band energies (10 atoms, 200 k-points, bands at 2 k-points): 50 s on 16 vCPUs (Intel Xeon).", "Our DFT code, r²SCAN single point with band energies (10 atoms, 245 k-points, bands at 4 k-points): 5 s on 4 vCPUs (Intel Xeon).", "Our DFT code, r²SCAN DFPT Γ-point phonons, permittivity and Born charges with their ground state (10 atoms, 320 k-points, further k-points of its own for the field's response): 26 s on 16 vCPUs (Intel Xeon).", "pydefect, finite-size charge corrections, 15 runs: 2 to 5 s each on 4 vCPUs, summing to 44 s.", "Its runs, timed or not, include those on the perfect crystal, and the semilocal search for the defect's structures."]}}